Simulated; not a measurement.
{"property": "binding of a point defect to a dislocation", "host": "Si", "host_structure": "diamond-cubic", "dislocation": "perfect 60° dislocation", "burgers_vector": "1/2⟨110⟩, 3.85 Å long", "line": "⟨110⟩", "glide_plane": "{111}", "form": "glide set, with a 5/7 ring and its core atoms paired along the line (rings as seen along the line)", "defect": "interstitial Ta", "series": ["Interstitials at the perfect 60° dislocation (glide set) in Si, by defect", "Interstitial Ta at the dislocations of Si, by dislocation", "Interstitial Ta at the perfect 60° dislocation (glide set) in diamond-cubic elements, by host"], "definition": "The defect's energy in the perfect crystal less that at its best place found at the core, each over the same cell without it, so that a positive value means attraction. The defect is defined by the atoms added and removed, and may take any shape. The main value has the Fermi level at the middle of each method's own gap, and on each side the charge that HSE06 makes stable there, among those found. The cores' own bands keep their filling.", "cell": "A periodic cell of 576 atoms, 15.4 Å long along the line, has two straight dislocations of opposite sign. Each lies 18 Å from the nearest other, and the cell was strained to cancel its mean stress, except along the line. They were begun undissociated, and the cell is too small for widely split partials. One dislocation takes the defect.", "method": "Plane-wave PAW DFT in our DFT code, at 0 K, with no vibrations or spin–orbit coupling. Every run has a cutoff of 330 eV (the middle of its fade, and below the program's default for many elements) and Gaussian smearing of 0.01 eV. r²SCAN relaxed the structures, at its own lattice. The values in HSE06 and a dielectric-dependent r²SCAN hybrid (8.5% exact exchange, which is 1/ε∞ in r²SCAN) are single points on those. Each supercell's energy follows our DFT code's search for lower electronic states, magnetic ones included. The reference is a perfect supercell of 576 atoms with the same length along the line. Forces are under 0.02 eV/Å, at the k-point (¼, ¼, ¼). Charged cells have Kumagai and Oba's correction, with r²SCAN's static permittivity (a mean of 11.7), and the two cells are aligned by the potential at the atoms farthest from the cores. A charge counts only where our own test finds its carriers bound to the defect, and not spread through the cell or along a core. A carrier that only a hybrid's own relaxation would trap is missed.", "search": "At the core the learned potential PET-MAD made 96 relaxations, from unlike hollows and other places and from random leaps. At each charge of the main search another learned potential relaxed 76 starts. In 88 more in all, the interstitial had changed places with a near atom. DFT relaxed 14 structures: the lowest of those, and at other charges its own lowest, and some for their likeness to the crystal's best. The perfect crystal was searched likewise, with 4 in DFT.", "known_errors": "This kind of calculation missed its small check against measurements. In Si, r²SCAN binds neutral O 44% and neutral B 90% more strongly than measured, and neutral Au 53% more weakly, though measurements average over sites. A weaker check of sites, mostly against images of nitride alloys, passed with 9 of 10: in eight cases in GaN, AlN and diamond (four from one experiment) r²SCAN puts the solute on the observed side of the core, as its size alone would, and in GaN it picks the dislocation that gathers more Al, but not the one that gathers more Mg. Binding energies in other hosts, and the charge levels, are unchecked. In 15 repeats, a cell with 1.8 times the atoms changed r²SCAN's binding by 0.025 eV (3%) on average, and by up to 0.08 eV (20%) for a charged dopant in GaAs. In 5, a longer line changed it by 0.016 eV (1%) on average. In 29 random cases, two searches from different seeds, one twice as wide and neither with exchanges of atoms, gave main values within 0.05 eV in 25. For a vacancy and an interstitial in SiC they differed by 0.6 and 0.7 eV (19 and 66%). In 6 cases the energy at some charge differed by over 0.1 eV, so the other charges and the levels are less sure. On 67 bindings in 14 semiconductors, r²SCAN in VASP differed by 0.024 eV (2%) on average, and at most by 0.18 eV (43%), for Cu in InP. That leaves out five in which VASP ended in another spin state, and those in which it gave no value. In 58 tests of r²SCAN, PBEsol and RPBE on small cells, these settings gave forces within 0.5% of those at 600 eV with the default cores.", "doubts": ["Some of these results are doubtful; see the notes after them."], "charge": {"at_the_core": 1, "in_the_perfect_crystal": 0}, "binding_energy_eV": {"r²SCAN": 0.79, "HSE06": 0.9, "dielectric-dependent r²SCAN hybrid": 0.83}, "agreement": "All find attraction. They span 0.11 eV, or 13% of their mean size.", "by_charge": {"+2": {"r²SCAN at the core": "10 Si at 2.42–2.86 Å, 1.0 μB, but not stable while the clean core is neutral, so the core itself may hold these carriers", "r²SCAN in the perfect crystal": "10 Si at 2.49–2.79 Å, 3.0 μB"}, "+1": {"r²SCAN at the core": "9 Si at 2.43–2.97 Å, 0.0 μB", "r²SCAN in the perfect crystal": "10 Si at 2.45–2.86 Å, 0.0 μB", "binding_eV": {"r²SCAN": 0.91, "HSE06": 0.92}}, "0": {"r²SCAN at the core": "10 Si at 2.44–2.99 Å, 1.0 μB", "r²SCAN in the perfect crystal": "10 Si at 2.45–2.81 Å, 1.0 μB", "binding_eV": {"r²SCAN": 0.7, "HSE06": 0.73}}, "−1": {"r²SCAN at the core": "leaves electrons in a band", "r²SCAN in the perfect crystal": "10 Si at 2.46–2.77 Å, 0.0 μB"}}, "charge_levels": {"about": "Transitions between the charges that count, in eV above the perfect crystal's valence edge, so with no shallow, hydrogen-like ones. HSE06 has only the charges that r²SCAN makes stable in or near its gap, at the core or in the crystal. The core's are given only within the window in which the clean core stays neutral, as judged by the clean array's bands and by opening a bond to trap two carriers.", "r²SCAN": {"crystal's_gap": 0.77, "in_the_perfect_crystal": {"+2/+1": 0.13, "+1/0": 0.27, "0/−1": 0.65}, "window": [0.21, 0.34], "at_the_core": "none found", "binding_eV_with_the_Fermi_level_at_the_window's_ends": [0.91, 0.84]}, "HSE06": {"crystal's_gap": 1.15, "in_the_perfect_crystal": {"+2/+1": 0.38, "+1/0": 0.55, "0/−1": 0.98}, "window": [0.23, 0.73], "at_the_core": "none found", "binding_eV_with_the_Fermi_level_at_the_window's_ends": [0.77, 0.74]}}, "by_place": {"about": "r²SCAN's binding at each unlike place that it relaxed, with the charge +1 there and in the perfect crystal.", "columns": ["x from the core's middle (Å)", "y", "the clean site's volume (% over the crystal's)", "nearest atoms", "binding (eV)"], "rows": [[3.8, 0.7, 1.0, "9 Si at 2.43–2.97 Å", 0.91], [0.7, -4.4, 10.0, "10 Si at 2.47–3.07 Å", 0.77], [0.7, -2.2, 7.1, "9 Si at 2.48–3.05 Å", 0.71], [-2.8, -4.6, 7.5, "10 Si at 2.46–2.96 Å", 0.4], [-0.8, 0.6, 0.4, "8 Si at 2.50–2.90 Å", 0.37]]}, "structures_in_r²SCAN": {"about": "Of the main states. Atoms are given in Å from the guest, with z along the line, and at the core y normal to {111}. The crystal's nearest neighbours are 2.36 Å apart. An interstitial's clean site is the six nearest atoms of the clean cell. A Löwdin charge depends on its basis, and suits only a comparison of the two places.", "clean_core": {"period_ang": 7.7, "in_7.70_ang_of_line": {"rings_of_3_4_5_or_7_atoms": {"5": 5, "7": 6}, "atoms_without_their_four_usual_neighbours": {}}, "shortest_and_longest_bonds_ang": {"Si–Si": [2.28, 2.54]}, "least_and_greatest_bond_angle_deg": [91, 138]}, "at_the_core": {"ang_from_the_core's_middle": 3.8, "side": "the extra half-plane's (compressed)", "clean_site's_Voronoi_volume_percent_over_the_crystal's": 1.0, "electron's_potential_energy_at_the_clean_site_over_the_far_atoms'_eV": -0.02, "nearest_atoms": "9 Si at 2.43–2.97 Å", "host_atoms_that_moved_over_0.3_bonds": 0, "Lowdin_charge_e": 0.26, "moment_added_to_the_cell_muB": 0.0, "charge_correction_eV": 0.06, "atoms": ["Ta 0.00 0.00 0.00", "Si 1.31 -0.65 1.94", "Si 1.32 -0.62 -1.99", "Si 0.54 2.53 0.17", "Si -1.84 1.87 0.37", "Si -1.46 -1.44 1.68", "Si -1.36 -1.38 -1.82", "Si -2.67 -0.33 0.06", "Si 2.28 -1.57 -0.06", "Si 1.65 1.70 -1.79", "Si 1.63 1.69 2.07", "Si -2.60 2.75 -1.60", "Si 1.56 -3.85 -0.13"]}, "in_the_perfect_crystal": {"nearest_atoms": "10 Si at 2.45–2.81 Å", "host_atoms_that_moved_over_0.3_bonds": 0, "Lowdin_charge_e": 0.03, "moment_added_to_the_cell_muB": 1.0, "guest's_Hirshfeld_moment_muB": 0.33, "relaxation_volume_from_the_cell's_pressure_ang3": 6.5, "atoms": ["Ta 0.00 0.00 0.00", "Si 1.13 -0.79 2.03", "Si -2.32 -0.80 0.05", "Si -0.03 2.46 0.05", "Si 1.19 -0.84 -2.05", "Si 1.13 1.55 -1.95", "Si -1.09 -1.58 -1.95", "Si 2.24 -1.58 -0.03", "Si -2.29 1.62 0.01", "Si -1.15 -1.62 1.99", "Si 1.14 1.62 1.99"]}}, "notes_on_the_results": {"doubts": ["In r²SCAN the clean cell would itself take up charge at that Fermi level, so the neutral line isn't the true reference there."]}, "run_times": ["r²SCAN relaxation of the host alone in the dipole's cell, with a search for lower electronic states, in our DFT code (576 atoms): 521 s on 32 vCPUs (Intel Xeon).", "a search of a defect's sites and shapes, with the learned potential PET-MAD, 2 runs (576 atoms): 142 to 473 s each on 16 vCPUs (AMD EPYC, Intel Xeon).", "r²SCAN relaxation of the defect in the dipole's cell, with a search for lower electronic states, in our DFT code, 14 runs (577 atoms): 49 to 129 s each on one H100.", "relaxations with a learned potential, and not DFT, 16 runs (577 atoms): 5 to 18 s each on one shared H100.", "HSE06 single point of the defect in the dipole's cell, with a search for lower electronic states, in our DFT code, 3 runs (577 atoms): 70 to 107 s each on one H100.", "HSE06 single point of the host alone in the dipole's cell, with a search for lower electronic states, in our DFT code (576 atoms): 46 s on one H200.", "r²SCAN relaxation of carriers that the clean core traps, in the dipole's cell, with a search for lower electronic states, in our DFT code, 2 runs (576 atoms): 480 to 506 s each on 32 vCPUs (AMD EPYC).", "dielectric-dependent r²SCAN hybrid single point of the defect in the dipole's cell, with a search for lower electronic states, in our DFT code (577 atoms): 89 s on one H100.", "dielectric-dependent r²SCAN hybrid single point of the host alone in the dipole's cell, with a search for lower electronic states, in our DFT code (576 atoms): 60 s on one H200.", "r²SCAN relaxation of the host alone in the perfect supercell, with a search for lower electronic states, in our DFT code (576 atoms): 321 s on 32 vCPUs (AMD EPYC).", "r²SCAN relaxation of the defect in the perfect supercell, with a search for lower electronic states, in our DFT code, 4 runs (577 atoms): 45 to 161 s each on one H100.", "HSE06 single point of the defect in the perfect supercell, with a search for lower electronic states, in our DFT code, 4 runs (577 atoms): 57 to 156 s each on one H100.", "HSE06 single point of the host alone in the perfect supercell, with a search for lower electronic states, in our DFT code (576 atoms): 47 s on one H100.", "dielectric-dependent r²SCAN hybrid single point of the defect in the perfect supercell, with a search for lower electronic states, in our DFT code (577 atoms): 93 s on one H100.", "dielectric-dependent r²SCAN hybrid single point of the host alone in the perfect supercell, with a search for lower electronic states, in our DFT code (576 atoms): 56 s on one H200."]}